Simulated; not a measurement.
{"title": "Infrared bands before and after a step. Dissociative adsorption, on bare monoclinic WO₃(001): HfCl₄ dissociates at its bond to Cl", "sort": "dissociative adsorption", "process": "Steps of this sort occur in chemical vapour and atomic layer deposition. These molecules and this surface are one of many combinations that were calculated for comparison, and need not be a working process.", "equation": "HfCl₄ → HfCl₃* + Cl*", "notation": "A star marks what is bound to the surface.", "surface": "bare monoclinic WO₃(001)", "molecules": ["HfCl₄, hafnium tetrachloride"], "series": [{"series": "on several surfaces: HfCl₄ dissociates at its bond to Cl", "what_changes": "the surface", "here": "bare monoclinic WO₃(001)"}, {"series": "on bare monoclinic WO₃(001): MCl₄ dissociates at its bond to Cl", "what_changes": "the central atom M", "here": "Hf"}, {"series": "on bare monoclinic WO₃(001): HfL₄ dissociates at its bond to L", "what_changes": "the ligand L", "here": "Cl"}], "method": {"structures": "The slab was cut from the bulk crystal, with 4 layers of octahedra, of which the lowest 2 are held. Half of the outer W keep their upright O. Its back is bare and relaxed. The cell has r²SCAN+rVV10's own lattice constants. The crystal's relaxed lattice is up to 2.5% from the measured one (Acta Cryst. B 25, 1420), and the slab's W planes lie 3 to 4% further apart than in that relaxed crystal. A learned potential (or in a few steps a rule) proposed the step's product, and r²SCAN+rVV10 in our DFT code relaxed it and the surface before the step. Lower forms may exist. The periodic cell is 10.42 by 10.42 Å at 90°, with about 10 Å of vacuum along z. For this record each method relaxed all but the 64 held atoms again, in that same cell, by our quasi-Newton optimiser on VASP's forces, to 0.015 eV/Å unless a doubt says otherwise.", "dft": "Plane-wave PAW DFT in VASP 6.6.1, with a cutoff of 520 eV, a 2×2 mesh of k-points shifted from Γ by 0.5 and 0.5 of a step, Gaussian smearing of 0.01 eV, a dipole correction, and no spin unless a note says so. A value is r²SCAN+rVV10's unless it names another method.", "vibrations": "Each method's force constants are from central differences of its forces, at ±0.03 Å, or ±0.015 Å for an H on C, N, O, F or another H. Only the atoms whose positions are listed move: the added and the reacting groups, some other groups whose bond to H the step stretches, shortens or turns, and some of the atoms that hold them. The others are held in place, and atoms that a translation of the slab relates share their constants.", "bands": "A band gathers nearby modes with one assignment, and gives their summed intensity and their mean wavenumber, weighted by the intensities of r²SCAN+rVV10's modes. Another method's modes, and those with every moving H replaced by D, are matched by overlap, and left out where that is poor. Modes under 300 cm⁻¹ aren't given, nor the slab's own, nor most that are dark because like groups move out of phase. A band's coupling is the kinetic energy that the held neighbours would have as free masses, as a share of its own. It's stated from 4%, where the band is less sure, and the band is left out from 8%, or from 30% for a ligand's own motion. Some that are given still lie among the slab's own phonons, and would mix with them.", "assignments": "Our code makes the assignments, by each bond's share of the potential energy and the bends' kinetic energies. Shares are rough for bends, and for bonds in a ring or a bridge, so a name with a share under half is unsure too. “On” lists a group's bonded neighbours, and a dash says nothing of a bond's order. Symmetric and antisymmetric compare a bridge's bonds to like atoms, and otherwise the like bonds of the atom that is named first. A skeletal bend changes the directions of the named atom's bonds to heavy atoms. Its share is scaled down above 1100 cm⁻¹, where such motion is mostly recoil. A force constant is the Cartesian one between the bond's two atoms, along the bond, and not a valence one.", "intensities": "An intensity is the usual double-harmonic one, per mole of cells, for only the named directions of the field. The normal one is from the slope of the whole cell's dipole, so it includes the slab's screening, and is that for a field in the vacuum. The in-plane one sums both directions, from PBEsol's Born charges by perturbation theory, with no dipole correction. These are rough on so few k-points, and what their sum misses zero by is taken off the slab's own heavy atoms. "}, "known_errors": ["Against 27 measured bands of groups on oxides and nitrides, mostly as powders or films, r²SCAN+rVV10's wavenumbers (with anharmonicity for stretches of H, and otherwise harmonic) are a median 1.5% off, or 27 cm⁻¹, with 11 too high. 25 are within 6%, and the worst is 9% off. Of 24 differences of 20 cm⁻¹ or more between like bands, 19 have the right sign, and their median error is 60%. 2 more measured bands couldn't be matched with a calculated one. 1 hadn't finished, and couldn't turn the verdict. That missed our marks, which were a median of 2.5%, nine in ten within 6%, four signs in five, and differences to 50%.", "Intensities weren't checked on surfaces. In 21 measured bands of 8 small gases, r²SCAN+rVV10's are a median 18% off, and lie between 0.7 and 1.6 times the measured ones, which are themselves unsure by 10 to 20%.", "On 10 structures, letting one more shell of atoms move moved the bands above 1200 cm⁻¹ by a median of under 0.1% (at most 0.9%), and moved or split the lower ones by a median 0.7% (at most 7.4%). The former's intensities of over 10 km/mol changed by a median of under 1% (at most 87%).", "On 10 structures, a cutoff of 800 eV with finer grids (or on a metal a finer k-mesh and semicore shells) moved the bands above 1200 cm⁻¹ by a median 0.4% (at most 0.9%), and moved or split the lower ones by a median 0.2% (at most 2.1%). The former's intensities of over 10 km/mol changed by a median 3% (at most 25%).", "Wavenumbers are unscaled, and are for this one structure at rest, with its periodic images moving in phase. Overtones, Fermi resonances, line widths, temperature, other conformers and sites, and coupling to groups that are held are all left out."], "after_the_step": {"moving_atoms": "HfW₃O₂Cl₄", "modes_given": "3 of 30", "bands": [{"assignment": "W–O stretch of O on Hf and W", "at": "O127", "modes": 1, "harmonic_per_cm": {"r²SCAN+rVV10": 806, "rev-vdW-DF2": 779, "PBEsol": 789}, "normal_intensity_km_per_mol": {"r²SCAN+rVV10": 95, "rev-vdW-DF2": 81, "PBEsol": 84}, "in_plane_intensity_km_per_mol": {"PBEsol": 350}, "bond_Å": {"r²SCAN+rVV10": 1.807, "rev-vdW-DF2": 1.819, "PBEsol": 1.813}, "force_constant_eV_per_Å2": 28.1}, {"assignment": "antisymmetric Hf–Cl stretch of Cl on Hf", "at": "Cl130 Cl133", "modes": 1, "harmonic_per_cm": {"r²SCAN+rVV10": 400, "rev-vdW-DF2": 389, "PBEsol": 396}, "normal_intensity_km_per_mol": {"r²SCAN+rVV10": 18, "rev-vdW-DF2": 11, "PBEsol": 5.5}, "in_plane_intensity_km_per_mol": {"PBEsol": 150}, "bond_Å": {"r²SCAN+rVV10": 2.302, "rev-vdW-DF2": 2.308, "PBEsol": 2.295}, "force_constant_eV_per_Å2": 15.8}, {"assignment": "symmetric Hf–Cl stretch of Cl on Hf", "at": "Cl130 Cl133", "coupling_percent": 4, "modes": 1, "harmonic_per_cm": {"r²SCAN+rVV10": 391, "rev-vdW-DF2": 382, "PBEsol": 389}, "normal_intensity_km_per_mol": {"r²SCAN+rVV10": 23, "rev-vdW-DF2": 28, "PBEsol": 36}, "in_plane_intensity_km_per_mol": {"PBEsol": 8.3}, "bond_Å": {"r²SCAN+rVV10": 2.301, "rev-vdW-DF2": 2.308, "PBEsol": 2.293}, "force_constant_eV_per_Å2": 16.0}], "strongest_left_out_for_their_coupling": ["skeletal bend at Hf on three Cl and two O", "Hf–O stretch of O on Hf and W", "skeletal bend at W on six O", "Hf–Cl stretch of Cl on Hf and W", "W–Cl stretch of Cl on W", "Hf–O stretch of O on Hf and two W"], "agreement": "rev-vdW-DF2's wavenumbers lie a mean 2.8% below r²SCAN+rVV10's. PBEsol's wavenumbers lie a mean 1.2% below r²SCAN+rVV10's.", "positions_Å": "W108 4.22 0.97 18.22; W110 -0.98 0.72 18.27; W115 1.42 3.53 18.55; O122 3.13 2.38 19.01; O127 1.33 3.47 20.35; Hf129 2.98 2.58 21.15; Cl130 4.11 4.45 21.86; Cl131 -0.78 1.19 20.59; Cl132 4.70 0.87 20.92; Cl133 1.95 1.60 22.96"}, "notes": ["No bands were calculated before the step, where the reacting site has only bare atoms."], "run_times": ["r²SCAN+rVV10 relaxation in VASP, after a rough warm-up in PBEsol (133 atoms): 4,580 s on 32 vCPUs (AMD EPYC).", "r²SCAN+rVV10 force constants and dipole derivatives by finite differences in VASP, after a rough warm-up in PBEsol, 5 runs (133 atoms): 10,635 to 20,157 s each on 32 vCPUs (AMD EPYC, Intel Xeon).", "rev-vdW-DF2 relaxation in VASP, after a rough warm-up in PBEsol (133 atoms): 4,790 s on 32 vCPUs (Intel Xeon).", "rev-vdW-DF2 force constants and dipole derivatives by finite differences in VASP, after a rough warm-up in PBEsol, 3 runs (133 atoms): 6,195 to 17,291 s each on 32 vCPUs (AMD EPYC).", "PBEsol relaxation in VASP, after a rough warm-up in PBEsol (133 atoms): 4,092 s on 32 vCPUs (Intel Xeon).", "PBEsol force constants and dipole derivatives by finite differences in VASP, after a rough warm-up in PBEsol, 3 runs (133 atoms): 4,447 to 11,720 s each on 32 vCPUs (Intel Xeon).", "PBEsol Born charges by perturbation theory in VASP, after a rough warm-up in PBEsol (133 atoms): 11,591 s on 32 vCPUs (AMD EPYC)."]}